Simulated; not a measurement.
{"formula": "Sr2Ti6O13", "space_group": "C2/m", "property": "vacancy", "of": {"defect": "Sr vacancy", "charge": 0}, "method": {"name": "r²SCAN+U (U = 1.4 eV on Ti) supercell, relaxed in a fixed cell", "program": "dft"}, "notes": ["Those differ slightly, which adds to the error of any difference between the runs, and can by itself fail a check.", "Only the neutral defect was calculated, though in a crystal with a gap a charged one may cost less.", "The remaining notes are on the crystal's structure and ground state.", "r²SCAN+U can choose the wrong magnetic order, or give one to a crystal that really has none.", "A U can give moments to a compound with one d electron that really has none, as it does the metal SrVO₃, and VO₂, whose ions really pair."], "values": {"formation_energy_with_its_atom_put_in_its_element_eV": null, "element_as": null, "change_of_net_moment_muB": null}, "structure": {"cell": {"a": 14.824, "b": 3.894, "c": 9.112, "beta": 98.34}, "sites": [["Sr", "4i", 0.4514, 0, 0.2212], ["Ti", "4i", 0.1209, 0, 0.0982], ["Ti", "4i", 0.1644, 0, 0.4436], ["Ti", "4i", 0.2446, 0, 0.7746], ["O", "2a", 0, 0, 0], ["O", "4i", 0.0648, 0, 0.2995], ["O", "4i", 0.1249, 0, 0.6205], ["O", "4i", 0.1656, 0, 0.9152], ["O", "4i", 0.2362, 0, 0.2493], ["O", "4i", 0.3005, 0, 0.5692], ["O", "4i", 0.376, 0, 0.8863]], "relaxed_in": "r²SCAN+U (U = 1.4 eV on Ti)", "starting_structure": "a measured one from the Crystallography Open Database"}, "ground_state": {"method": "r²SCAN+U", "program": "dft", "energy_above_hull_meV_per_atom": 16, "magnetic_order": "antiferromagnetic"}, "notes_on_the_results": {"notes": ["Its energy isn't settled. It changes the moments of atoms over 5.1 Å away by up to 0.5 μB, so the supercell has left the crystal's magnetic state. It changes how the orbitals are filled over 5.1 Å away, so the supercell has left the crystal's state. In a supercell of 126 atoms that repeats every 12.0 Å, the calculation gave 3.82 eV for the vacancy, against fcc Sr (space group Fm-3m, ferromagnetic in r²SCAN, unlike the real metal; the moments lower that metal by about 8 meV per Sr atom). A lone vacancy's energy in this crystal may be very different, so nothing here counts as a value. A learned potential (PET-OMat) gave DFT its first guess. Four further starting structures for DFT had a new bond between two of the vacancy's anions. Those gave no clearly lower form."]}, "run_times": {"this_property": ["The learned potential PET-OMat, relaxations of a supercell with a vacancy (125 atoms, 1 defect position): 1.8 min on 16 vCPUs (AMD EPYC).", "r²SCAN+U relaxation in a fixed cell (125 atoms, 8 k-points, spin-polarised, 10 steps): 56 min on 16 vCPUs (AMD EPYC).", "r²SCAN+U single point, 8 runs (spin-polarised): from 21 s (42 atoms, 24 k-points) to 13 min (125 atoms, 36 k-points) on 16 vCPUs (AMD EPYC), summing to 62 min.", "r²SCAN+U single point (125 atoms, 36 k-points, spin-polarised): 8.4 min on 32 vCPUs (Intel Xeon).", "r²SCAN+U relaxation in a fixed cell, 5 runs (8 k-points, spin-polarised): from 10 min (126 atoms, 13 steps) to 21 min (125 atoms, 17 steps) on 16 vCPUs (AMD EPYC), summing to 74 min.", "Together these used 56 vCPU-hours.", "Its runs, timed or not, include those on the perfect crystal, but not any shared ones behind its element's energy."]}}